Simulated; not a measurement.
{"formula": "Nb2Ru3Ir3", "space_group": "Pmmm", "property": "Mössbauer parameters", "of": {"nucleus": "193Ir"}, "method": {"name": "r²SCAN", "program": "dft", "known_error": "These runs use's own PAW data, which differ from the ground state's."}, "notes": ["Spin–orbit coupling is left out, which can move the gradients at and beside Ir. In our tests it moved some heavy elements' by next to nothing, and Bi's in Bi₂Se₃ by over half.", "Where the asymmetry is near 1, the signs and Vzz's axis say little."], "caution": "Some of these results are doubtful; see the notes after them.", "values": {"sites": {"Ir1": {"isomer_shift_mm_per_s": 0.97, "quadrupole_splitting_mm_per_s": 0.33, "Vzz_1e21_V_per_m2": 1.85, "asymmetry": 0.98}, "Ir2": {"isomer_shift_mm_per_s": 1.14, "quadrupole_splitting_mm_per_s": -0.46, "Vzz_1e21_V_per_m2": -2.86, "asymmetry": 0.56, "Vzz_axis": "along c"}}, "mean_isomer_shift_mm_per_s": 1.09}, "structure": {"cell": {"a": 3.886, "b": 3.886, "c": 7.761}, "sites": [["Nb", "2q", 0, 0, 0.2479], ["Ru", "1b", 0.5, 0, 0], ["Ru", "1d", 0.5, 0, 0.5], ["Ru", "1e", 0, 0.5, 0], ["Ir", "1g", 0, 0.5, 0.5], ["Ir", "2t", 0.5, 0.5, 0.2502]], "relaxed_in": "r²SCAN", "starting_structure": "a calculated one from the Alexandria database"}, "ground_state": {"method": "r²SCAN", "program": "dft", "energy_above_hull_meV_per_atom": 4, "magnetic_order": "none"}, "notes_on_the_results": {"notes": ["The parameters are for atoms at rest. Velocities are for the γ ray of 73 keV. The splitting has the sign of eQVzz, for the ground level's tabulated quadrupole moment Q of +751 mb (Stone, IAEA, INDC(NDS)-0833, 2021). A site's number counts its element's sites in the structure's order.", "At Ir1, a coarser mesh of k-points changes the quadrupole splitting by 0.02 mm/s.", "At Ir1 the asymmetry is so near 1 that the quadrupole splitting and Vzz have no sign.", "By Löwdin's projections in the DFT code, Ir1's d orbitals hold 7.87 electrons, and dxy + dx²−y² − (dxz + dyz)/2 − dz² is −0.03, with z along the axis of Vzz; Ir2's d orbitals hold 7.86 electrons, and dxy + dx²−y² − (dxz + dyz)/2 − dz² is +0.04, with z along the axis of Vzz. These counts move charge from anions to cations, so they compare only between sites with like neighbours, and to about 0.03 electron. A positive imbalance makes Vzz more positive, but uneven p orbitals, which aren't counted, often outweigh it.", "The isomer shift is against Ir metal, from the density at the nucleus by a straight line that is fitted to the measured shifts of 7 sites. So few sites make the known error itself unsure, and five of them are complex ions, which we calculated in salts of our own choice."]}, "run_times": {"this_property": ["r²SCAN single point with electric field gradients (8 atoms, 3,328 k-points): 3.7 min on 4 vCPUs (Intel Xeon).", "r²SCAN single point with electric field gradients on a coarser k-mesh as a check (8 atoms, 1,568 k-points): 66 s on 4 vCPUs (Intel Xeon).", "r²SCAN single point (8 atoms, 800 k-points): 29 s on 4 vCPUs (AMD EPYC).", "Together these used 21 vCPU-minutes."]}}